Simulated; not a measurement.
{"material": "amorphous SiO₂/largely crystalline HfO₂ with an oxide layer of 75% Sc and 25% La", "family": "dipole layers between amorphous silica and largely crystalline hafnia", "design": {"dopant": "La", "codopant": "Sc", "share": 75}, "added_cations_1e14_per_cm2": {"La": 1.81, "Sc": 5.44}, "method": "Learned potentials made this structure. NEP89 quenched the two films, and PET-MAD relaxed them, and then, with every mass set to 25 u, melted the middle of the stack at 5000 K, held it at 3200 K for 4.5 ps, cooled it to 1400 K in 9 ps and then to 100 K, and relaxed it. r²SCAN at 500 eV (PAW, Γ point, dipole correction) then relaxed it for up to 12 steps, towards 0.12 eV/Å. Atoms tagged 0 stayed where the potentials put them, and those tagged 2 moved as one body. The undoped stacks' and crystalline oxides' values were calculated beforehand in the DFT code, with the same PAW files. A threshold shift is the vacuum step of a blank, which is the same stack with a layer of HfO₂, less this stack's.", "check_against_measurements": "This method missed its check: for six elements, differences between mean shifts were 0.32 V off, where 0.25 was allowed and predicting no change gives 0.44. That supports a large change's direction, and not its size. The other quantities are unchecked. Measured with Sc alone, in other stacks: −0.05 V for a whole film of its oxide, with fixed charge taken out (Adachi et al., ECS Transactions 11(4), 157, 2007).", "limits": "There is no silicon channel, gate metal or fixed charge, and the layer was put at the interface by hand. The potentials have no explicit long-range electrostatics. PET-MAD's energies favour large dipoles more than r²SCAN's do, so it probably exaggerates differences between layers. The slab's free faces can set its gap. The melt's height is fixed by an assumed volume for each oxide, which the added thickness mostly repeats.", "note": "This is one small glass. Its step scatters from glass to glass by 0.6 to 1.2 V, depending on the layer, so only the mean of many is a prediction. A state's shares are as the DFT code divides it among the atoms, and another division would give other shares.", "zero_of_the_shifts": "The blank only adds HfO₂ to HfO₂, which should shift nothing, yet its vacuum step lies 0.26 ± 0.05 V from that of the stack with no layer, for an unknown cause. So the zero of these shifts is unsure by about that much, and those from the blank were mostly more negative than the measured ones.", "threshold_shift_of_all_cells_V": {"mean": -0.344, "standard_error": 0.061, "cells": 128, "mean_from_the_stack_with_no_layer": -0.079}, "r2SCAN": {"vacuum_step_hafnia_less_silica_eV": -1.978, "slab_gap_eV": 4.335, "highest_filled_state_shares": {"O": 0.95, "Si": 0.01, "Hf": 0.02, "Sc": 0.02, "La": 0.0}, "lowest_empty_state_shares": {"O": 0.39, "Si": 0.0, "Hf": 0.61, "Sc": 0.0, "La": 0.0}, "threshold_shift_V": 0.333, "largest_force_left_eV_per_angstrom": 0.192, "dopants": {"La": {"effective_coordination_number": 5.68, "oxygen_bond_angstrom": 2.468, "share_of_its_oxygens_on_Si": 0.46, "share_of_its_oxygens_on_Hf": 0.54}, "Sc": {"effective_coordination_number": 4.84, "oxygen_bond_angstrom": 2.056, "share_of_its_oxygens_on_Si": 0.54, "share_of_its_oxygens_on_Hf": 0.5}}, "Si_O_Si_bridges": 40, "oxygens_on_one_Si": 16, "O_O_bonds": 0}, "structure_from_the_learned_potentials": {"cell_angstrom": [10.5, 10.5, 29.0], "elements": "O O O O O O Si Si Si O O O Si O Si Si Si Si O O O O O Si O O O Si O O Si O O O Si O O O Si O O Si O O O O O Si Si O Si O O O O O Si O O Si O Si O Si Si Si O O Si O O O O Hf Hf O Hf Hf O O Hf O O O Hf O O O O O O O Hf O Hf O O O O O Hf Hf O O O Hf Hf Hf O Hf O Hf O O O Hf O Hf O O O O O Hf O O O O O Hf O O Hf O Hf O O O Hf O O Hf Hf O Sc Sc O O Sc O La O O Sc O O O La O O O Sc Sc O", "tags": "11001100000011010001100001110101101101101100000100001011100001010101011112222112122221212122212121222122211211112112121221211112221211111111221211111111111111111111", "positions_angstrom": [[0.514, 5.495, 12.183], [2.347, 6.242, 13.656], [2.245, 6.961, 6.019], [9.739, 0.756, 5.232], [9.936, 1.46, 10.385], [3.361, 5.356, 10.72], [4.377, 3.445, 6.8], [8.325, 4.834, 6.581], [2.793, 5.748, 6.947], [3.972, 4.904, 6.168], [1.731, 2.239, 8.87], [9.006, 8.667, 5.56], [7.496, 7.697, 15.984], [5.397, 10.268, 10.684], [6.05, 4.673, 8.808], [8.536, 0.702, 10.832], [5.438, 9.182, 6.636], [8.047, 7.608, 6.357], [8.058, 1.578, 7.003], [1.683, 2.664, 11.513], [1.435, 7.867, 11.708], [2.16, 9.079, 7.769], [0.265, 2.458, 6.809], [9.608, 6.411, 8.591], [4.755, 3.789, 8.36], [6.864, 3.956, 10.029], [0.432, 6.225, 16.8], [1.361, 9.46, 11.328], [3.973, 8.956, 5.961], [8.797, 4.21, 11.838], [6.451, 1.424, 6.881], [8.449, 10.166, 12.092], [2.795, 0.928, 14.143], [10.213, 9.863, 7.439], [9.949, 4.97, 11.043], [0.135, 3.976, 9.987], [1.187, 9.284, 5.362], [5.593, 6.086, 9.401], [2.052, 0.018, 15.227], [9.506, 5.06, 7.693], [9.371, 6.197, 10.173], [1.067, 6.91, 12.935], [5.422, 9.258, 8.28], [1.712, 4.614, 7.419], [3.032, 2.526, 6.686], [6.487, 8.022, 6.23], [5.645, 2.652, 6.168], [4.037, 6.453, 9.748], [9.346, 2.083, 6.143], [3.34, 6.514, 8.26], [2.411, 8.58, 6.234], [6.914, 4.845, 7.427], [6.327, 8.281, 14.998], [8.411, 7.38, 7.966], [0.591, 9.51, 9.892], [0.601, 10.238, 12.484], [0.766, 2.467, 10.214], [0.404, 7.352, 8.363], [8.251, 6.157, 5.644], [1.647, 2.975, 7.441], [6.047, 0.08, 6.077], [4.269, 9.244, 11.352], [5.942, 1.275, 8.414], [7.371, 3.509, 11.497], [10.173, 9.781, 5.818], [6.141, 10.391, 9.25], [8.738, 3.546, 5.659], [7.751, 10.442, 9.606], [0.667, 8.96, 8.383], [7.529, 1.883, 11.452], [4.144, 7.874, 10.508], [2.86, 10.016, 11.157], [9.045, 4.203, 20.209], [2.013, 4.354, 22.235], [9.01, 4.348, 22.242], [0.262, 0.212, 21.944], [0.267, 6.937, 23.337], [7.32, 8.227, 19.413], [5.53, 4.171, 20.226], [7.265, 5.463, 21.957], [2.03, 10.476, 18.404], [7.265, 0.214, 21.951], [5.516, 5.794, 23.768], [0.246, 2.934, 21.753], [3.763, 1.684, 23.337], [2.49, 4.132, 16.154], [2.012, 0.544, 23.754], [8.853, 8.609, 16.087], [5.51, 2.982, 23.721], [2.003, 6.731, 19.225], [2.022, 8.237, 23.7], [3.781, 8.186, 21.748], [0.258, 1.686, 23.336], [9.074, 9.22, 20.136], [3.772, 6.939, 23.336], [3.876, 4.503, 18.271], [9.017, 8.234, 23.714], [8.46, 3.567, 15.857], [2.018, 5.797, 23.76], [2.005, 2.984, 23.703], [5.517, 9.599, 22.232], [0.1, 7.993, 19.563], [9.013, 0.539, 23.761], [3.766, 0.214, 21.942], [5.522, 8.236, 23.711], [7.307, 3.319, 19.567], [5.38, 0.169, 18.426], [5.516, 4.348, 22.244], [6.608, 7.576, 17.386], [3.963, 3.047, 19.624], [7.304, 4.737, 18.111], [6.725, 3.741, 14.815], [5.508, 0.539, 23.759], [5.812, 2.092, 18.806], [5.463, 4.911, 15.721], [7.261, 1.685, 23.344], [3.886, 6.735, 16.677], [9.012, 9.598, 22.234], [2.012, 9.271, 20.115], [9.02, 5.792, 23.765], [3.771, 2.935, 21.755], [8.985, 6.992, 18.899], [3.769, 5.461, 21.952], [4.525, 8.577, 16.084], [8.079, 6.208, 15.687], [5.418, 6.89, 19.456], [5.264, 10.386, 16.456], [9.004, 2.982, 23.719], [7.259, 2.932, 21.758], [2.015, 9.603, 22.228], [7.29, 9.942, 18.325], [0.263, 5.46, 21.951], [3.706, 7.846, 19.695], [1.957, 3.798, 19.853], [10.494, 2.867, 19.604], [8.689, 2.114, 18.768], [3.531, 1.127, 19.129], [0.562, 9.014, 17.862], [1.893, 5.072, 17.876], [0.145, 4.019, 17.958], [0.261, 8.185, 21.751], [7.269, 6.939, 23.343], [9.024, 5.049, 17.053], [7.271, 8.183, 21.753], [3.558, 2.42, 15.158], [3.522, 5.389, 15.046], [8.278, 0.41, 14.76], [2.649, 8.982, 15.408], [5.472, 5.699, 17.735], [0.054, 7.694, 13.947], [6.34, 0.189, 13.556], [5.464, 9.404, 20.088], [4.762, 9.144, 12.877], [0.355, 8.042, 15.996], [0.439, 10.227, 15.304], [2.405, 0.877, 16.594], [3.792, 9.094, 18.074], [8.984, 0.499, 16.963], [0.565, 1.14, 18.859], [5.601, 2.148, 14.944], [3.603, 3.82, 13.745], [2.533, 4.337, 12.135], [9.661, 9.781, 13.668], [6.542, 3.86, 12.834]]}, "structure_after_r2SCAN": {"cell_angstrom": [10.5, 10.5, 29.0], "elements": "O O O O O O Si Si Si O O O Si O Si Si Si Si O O O O O Si O O O Si O O Si O O O Si O O O Si O O Si O O O O O Si Si O Si O O O O O Si O O Si O Si O Si Si Si O O Si O O O O Hf Hf O Hf Hf O O Hf O O O Hf O O O O O O O Hf O Hf O O O O O Hf Hf O O O Hf Hf Hf O Hf O Hf O O O Hf O Hf O O O O O Hf O O O O O Hf O O Hf O Hf O O O Hf O O Hf Hf O Sc Sc O O Sc O La O O Sc O O O La O O O Sc Sc O", "tags": "11001100000011010001100001110101101101101100000100001011100001010101011112222112122221212122212121222122211211112112121221211112221211111111221211111111111111111111", "positions_angstrom": [[0.582, 5.384, 12.018], [2.445, 6.204, 13.411], [2.245, 6.961, 6.019], [9.739, 0.756, 5.232], [9.904, 1.392, 10.233], [3.351, 5.279, 10.61], [4.377, 3.445, 6.8], [8.325, 4.834, 6.581], [2.793, 5.748, 6.947], [3.972, 4.904, 6.168], [1.731, 2.239, 8.87], [9.006, 8.667, 5.56], [7.662, 7.474, 15.468], [5.456, 10.173, 10.738], [6.05, 4.673, 8.808], [8.552, 0.608, 10.69], [5.438, 9.182, 6.636], [8.047, 7.608, 6.357], [8.058, 1.578, 7.003], [1.553, 2.543, 11.488], [1.529, 7.776, 11.446], [2.16, 9.079, 7.769], [0.265, 2.458, 6.809], [9.608, 6.411, 8.591], [4.755, 3.789, 8.36], [6.918, 3.919, 9.95], [0.537, 6.116, 16.421], [1.404, 9.397, 11.243], [3.973, 8.956, 5.961], [8.844, 4.082, 11.782], [6.451, 1.424, 6.881], [8.498, 10.058, 11.916], [2.85, 0.894, 13.71], [10.213, 9.863, 7.439], [9.947, 4.88, 10.953], [0.094, 3.902, 9.871], [1.187, 9.284, 5.362], [5.612, 6.078, 9.411], [1.988, 0.011, 14.733], [9.506, 5.06, 7.693], [9.358, 6.156, 10.164], [1.154, 6.813, 12.668], [5.422, 9.258, 8.28], [1.712, 4.614, 7.419], [3.032, 2.526, 6.686], [6.487, 8.022, 6.23], [5.645, 2.652, 6.168], [4.048, 6.417, 9.73], [9.346, 2.083, 6.143], [3.34, 6.514, 8.26], [2.411, 8.58, 6.234], [6.914, 4.845, 7.427], [6.522, 8.077, 14.494], [8.411, 7.38, 7.966], [0.571, 9.55, 9.863], [0.683, 10.092, 12.462], [0.711, 2.399, 10.147], [0.404, 7.352, 8.363], [8.251, 6.157, 5.644], [1.647, 2.975, 7.441], [6.047, 0.08, 6.077], [4.262, 9.178, 11.354], [5.942, 1.275, 8.414], [7.416, 3.415, 11.386], [10.173, 9.781, 5.818], [6.129, 10.372, 9.241], [8.738, 3.546, 5.659], [7.744, 10.356, 9.485], [0.667, 8.96, 8.383], [7.54, 1.785, 11.315], [4.202, 7.79, 10.571], [2.899, 9.974, 11.048], [9.053, 4.043, 19.693], [2.039, 4.173, 21.72], [9.036, 4.166, 21.726], [0.288, 0.031, 21.428], [0.293, 6.756, 22.822], [7.344, 8.068, 18.878], [5.567, 3.989, 19.73], [7.29, 5.282, 21.441], [2.096, 10.338, 17.874], [7.29, 0.032, 21.435], [5.542, 5.612, 23.252], [0.272, 2.753, 21.237], [3.789, 1.503, 22.821], [2.553, 3.998, 15.795], [2.038, 0.363, 23.238], [9.0, 8.425, 15.525], [5.536, 2.801, 23.206], [2.07, 6.624, 18.752], [2.048, 8.056, 23.184], [3.806, 8.005, 21.233], [0.284, 1.504, 22.82], [9.096, 9.037, 19.596], [3.797, 6.758, 22.821], [3.923, 4.487, 17.855], [9.043, 8.053, 23.198], [8.606, 3.4, 15.668], [2.043, 5.616, 23.244], [2.031, 2.803, 23.187], [5.543, 9.418, 21.717], [0.166, 7.817, 19.073], [9.039, 0.358, 23.246], [3.792, 0.032, 21.426], [5.547, 8.054, 23.196], [7.311, 3.129, 19.061], [5.362, -0.008, 17.813], [5.542, 4.167, 21.729], [6.945, 7.289, 16.943], [4.001, 2.917, 19.102], [7.306, 4.588, 17.673], [6.91, 3.708, 14.64], [5.534, 0.358, 23.244], [5.817, 1.933, 18.215], [5.539, 4.819, 15.396], [7.287, 1.504, 22.828], [4.102, 6.813, 16.006], [9.038, 9.417, 21.719], [2.045, 9.151, 19.618], [9.046, 5.611, 23.25], [3.797, 2.754, 21.24], [9.112, 6.738, 18.424], [3.794, 5.28, 21.436], [4.521, 8.523, 15.048], [8.192, 5.951, 15.151], [5.481, 6.828, 18.961], [5.233, 10.202, 15.779], [9.03, 2.801, 23.204], [7.285, 2.751, 21.243], [2.041, 9.422, 21.713], [7.245, 9.756, 17.759], [0.289, 5.279, 21.435], [3.754, 7.795, 19.152], [1.995, 3.65, 19.382], [10.504, 2.676, 19.14], [8.711, 1.826, 18.5], [3.554, 1.003, 18.631], [0.578, 8.895, 17.414], [1.908, 4.905, 17.496], [0.16, 3.872, 17.539], [0.287, 8.004, 21.236], [7.295, 6.758, 22.828], [9.108, 5.021, 16.754], [7.296, 8.002, 21.238], [3.634, 2.294, 14.858], [3.637, 5.253, 14.706], [8.267, 0.348, 14.516], [2.459, 8.929, 14.912], [5.559, 5.652, 17.275], [0.086, 7.563, 13.615], [6.423, 0.317, 13.359], [5.479, 9.308, 19.558], [4.596, 9.047, 12.958], [0.569, 7.918, 15.586], [0.389, 10.302, 15.012], [2.476, 0.818, 16.115], [3.781, 9.022, 17.542], [9.114, 0.339, 16.691], [0.612, 1.028, 18.268], [5.723, 2.131, 14.774], [3.691, 3.685, 13.435], [2.518, 4.19, 11.959], [9.6, 9.599, 13.522], [6.551, 3.742, 12.683]]}, "run_times": ["melt and quench of 2 cells with the learned potential PET-MAD, 64 runs (164 atoms): 1,986 to 5,424 s each on 4 vCPUs (AMD EPYC, Intel Xeon).", "r²SCAN relaxation, 128 runs (164 atoms): 110 to 802 s each on 16 vCPUs (AMD EPYC, Intel Xeon).", "HSE06 single point, 4 runs (164 atoms): 373 to 626 s each on 16 vCPUs (AMD EPYC, Intel Xeon)."]}